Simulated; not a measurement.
{"formula": "LaNi2Rh", "space_group": "R-3m", "property": "plasma frequency and Fermi velocity", "method": {"name": "r²SCAN", "program": "The DFT code and BoltzTraP2 26.3.1", "known_error": "In our tests on 28 metals, its plasma frequencies missed the measured ones by 13% in the median and were mostly too high, most of all in the magnets Fe and FeSn, at 1.7 and 2.6 times the measured."}, "notes": ["BoltzTraP2 interpolated the bands from 826 irreducible k-points. The sums over the Fermi surface are at 300 K, without spin–orbit coupling. The plasma frequency is Drude's, unscreened. All electrons are taken to have one mean free path λ, which isn't calculated. Correlations that make electrons heavier are left out.", "These are the figures of the magnetic order that is given, and can change much with that order.", "The remaining notes are on the crystal's structure and ground state.", "r²SCAN can give a metal moments that are too large, or that the real one lacks, and can choose the wrong order."], "caution": "The crystal's structure or ground state is in some doubt; see the notes after the results.", "values": {"plasma_frequency_eV": 2.38, "rms_fermi_velocity_1e5_m_per_s": 2.17, "resistivity_times_mean_free_path_1e-16_ohm_m2": 22.4, "lowest_plasma_frequency_eV": 2.36, "highest_plasma_frequency_eV": 2.42, "resistivity_times_mean_free_path_along_best_axis_1e-16_ohm_m2": 21.6, "resistivity_times_mean_free_path_along_worst_axis_1e-16_ohm_m2": 22.9, "spin_polarisation_of_current_percent": 8}, "structure": {"cell": {"a": 5.063, "c": 26.13}, "sites": [["La", "3a", 0, 0, 0], ["La", "6c", 0, 0, 0.1379], ["Ni", "18h", 0.1668, 0.8332, 0.2523], ["Rh", "3b", 0, 0, 0.5], ["Rh", "6c", 0, 0, 0.3315]], "relaxed_in": "r²SCAN", "starting_structure": "a calculated one from the Open Quantum Materials Database"}, "ground_state": {"method": "r²SCAN", "program": "dft", "energy_above_hull_meV_per_atom": 81, "magnetic_order": "ferromagnetic", "kind_of_order_is_decided_in_this_method": false}, "notes_on_the_results": {"notes": ["The plasma frequency is 2.36 eV in the ab plane and 2.42 along c, with a root mean square of 2.38.", "The resistivity times λ is 22.9 × 10⁻¹⁶ Ω m² in the ab plane and 21.6 along c, with a harmonic mean of 22.4.", "The mean plasma frequency is 1.75 eV for the majority spin and 1.62 eV for the minority spin, which add in squares. In these sums the two spins have 0.18 and 0.56 states per eV and atom, with root-mean-square velocities of 3.19 and 1.70 × 10⁵ m/s. With one relaxation time, the current's spin polarisation is 8%, in favour of the majority spin.", "The remaining notes are on the crystal's structure and ground state.", "The magnetic order is undecided, since the lowest states are too close to rank with confidence.", "The ground state leaves out spin–orbit coupling, which is strong on Rh, and can change or remove the moments, and with them the order and any gap."]}, "run_times": {"this_property": ["r²SCAN single point with band energies, 9 runs (12 atoms, 512 k-points, spin-polarised): from 20 s (bands at 50 k-points) to 2.1 min (bands at 320 k-points) on 16 vCPUs, summing to 7.4 min.", "BoltzTraP2, band interpolation and Boltzmann transport, 4 runs (12 atoms): from 6 s (17 bands, 50 irreducible k-points) to 12 s (18 bands, 826 irreducible k-points) on 4 vCPUs (AMD EPYC), summing to 31 s.", "Together these used 2.0 vCPU-hours."]}}